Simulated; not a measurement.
{"formula": "YMg14Ni", "space_group": "Amm2", "property": "optical response and colour of a metal", "method": {"name": "r²SCAN", "program": "dft", "known_error": "In our tests on 21 metals, its reflectance near 633 nm missed the measured one by 4 percentage points in the median, but by 19 to 28 in copper, TiN and AuAl₂, and in an earlier test by 38 in VN."}, "notes": ["The spectrum is that of independent particles, without local fields or spin–orbit coupling. The free electrons' damping isn't calculated, but taken as 0.1 eV. The transitions between bands are smeared by 0.1 eV, and their lifetimes, which would smooth peaks and dips, are left out.", "A reflectance is a flat surface's at normal incidence, and the colour is that of its mirror reflection in daylight. They and ε are means over polarisations. The film is free-standing and has that mean ε, and the sunlight is AM1.5G. The sphere is far smaller than the wavelength, and a value for a range is a mean over photon energy.", "The lowest plasmon is taken as the first energy at which ε₁ rises through zero with an ε₂ under 2, or under 5 if that zero is sharp. The strongest peak of energy loss can lie far higher. Over 8 eV ε₁ often grazes zero, so the plasmon can be many eV wide, and another zero could have counted. Its energy hasn't been tested against measurement."], "caution": "The crystal's structure or ground state is in some doubt; see the notes after the results.", "structure": {"cell": {"a": 10.137, "b": 6.111, "c": 11.481}, "sites": [["Y", "2a", 0, 0, 0], ["Mg", "2b", 0.5, 0, 0.0211], ["Mg", "2b", 0.5, 0, 0.5152], ["Mg", "4c", 0.2046, 0, 0.3804], ["Mg", "4c", 0.2624, 0, 0.8552], ["Mg", "4d", 0, 0.2356, 0.7457], ["Mg", "4e", 0.5, 0.2448, 0.2681], ["Mg", "8f", 0.2477, 0.2473, 0.61], ["Ni", "2a", 0, 0, 0.5434]], "relaxed_in": "r²SCAN", "starting_structure": "a calculated one from the Alexandria database"}, "values": {"unscreened_plasma_energy_of_free_electrons_eV": 4.13, "least_unscreened_plasma_energy_over_polarisations_eV": 3.15, "polarisation_of_plasmon_and_onset": "along c", "lowest_plasmon_eV": 11.09, "interband_onset_eV": null, "reflectance_percent": {"450 nm": 81, "550 nm": 81, "633 nm": 82, "650 nm": 82}, "permittivity_at_633_nm": {"ε1": -25, "ε2": 16}, "interband_ε2": {"0.5 eV": 148, "0.75 eV": 96, "1 eV": 73, "1.25 eV": 45, "1.5 eV": 31, "2 eV": 15, "3 eV": 5.2, "5 eV": 1.4}, "plasmonic_quality_−ε1/ε2_at_633_nm": 1.5, "colour_CIELAB": {"L*": 92, "a*": 1, "b*": 0, "C*": 1}, "sunlight_absorbed_by_an_opaque_piece_percent": 18, "daylight_through_a_10_nm_film_percent": 22, "width_of_hyperbolic_range_eV": 0.0, "absorption_of_a_small_sphere_in_water_um2_per_um3": {"400 to 700 nm": 9.8, "700 to 1350 nm": 2.0}, "mean_interband_ε2_from_800_to_2500_nm": 74}, "ground_state": {"method": "r²SCAN", "program": "dft", "energy_above_hull_meV_per_atom": 74, "magnetic_order": "none"}, "notes_on_the_results": {"notes": ["The free electrons' plasma energy is 4.13 eV (3.2 along a, 4.4 along b and 4.6 along c). The plasmon is given for light polarised along c, where the crystal conducts best. With the transitions between bands, the lowest plasmon lies at 11.09 eV, where that polarisation's ε₁ rises through zero and ε₂, with the free electrons' part, is 0.17.", "For light polarised along c, the ε₂ of the transitions between bands is already over 1 at 0.3 eV, the lowest energy that is looked at, so no onset is given. A clear window, in which it stays under 1 just above the plasmon, is looked for only where the plasmon lies under 5 eV.", "At 633 nm, depending on the polarisation, it reflects 81% along a, 83% along b and 80% along c, a contrast of 3 points.", "The absorption of a small sphere of it in water has no strong, clear peak between 0.5 and 5 eV, but rises to 350 μm² per μm³ by 5 eV. The sphere's plasmon needs ε₁ near −3.5 and a small ε₂.", "The remaining notes are on the crystal's structure and ground state.", "Learned potentials relaxed some other structures of this formula and put them higher, and DFT didn't calculate them, so one may still be lower."]}, "run_times": {"this_property": ["r²SCAN single point with independent-particle optics (16 atoms, 180 k-points, 90-point k-mesh for the optics, 198 bands, k·p interpolation between the k-points): 51 s on 16 vCPUs (AMD EPYC)."]}}